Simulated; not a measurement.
{"material": "amorphous Ni₅₅N₂₀Al₁₄B₁₁", "nominal_atomic_percent": {"Al": 14.0, "B": 11.0, "N": 20.0, "Ni": 55.0}, "how_its_cells_were_made": "The learned potential PET-MAD-S 1.6 cooled 6 melts of about 100 atoms (starting temperature 2500 to 2800 K) at 69 to 77 K/ps, with its pressure corrected to DFT's, to 45% of their starting temperature, and then to 300 K in a few ps. VASP, in r²SCAN at one k-point, without spin, then relaxed each glass's atoms and volume at 0 K. Springs keep nitrogen atoms from pairing while a cell is hot, so a real melt might lose that nitrogen as gas. So fast a quench leaves more disorder than a real glass has, and the composition may really crystallise or unmix.", "cell": "Number 4 of 6. One cell's values scatter about the glass's.", "atoms_in_the_cell": {"Al": 14, "B": 11, "N": 21, "Ni": 56}, "structure": {"method": "A learned potential's quench, relaxed in r²SCAN by VASP.", "cubic_cell_side_angstrom": 10.149, "positions_angstrom": {"Al": [[7.73, 8.85, 5.4], [6.06, 7.77, 7.87], [8.78, 5.93, 9.33], [9.76, 5.06, 4.34], [3.87, 2.49, 0.86], [4.6, 5.32, 6.56], [4.88, 2.0, 5.58], [1.03, 0.48, 5.41], [9.77, 8.58, 1.73], [2.83, 7.97, 7.57], [7.1, 0.4, 8.77], [2.42, 4.5, 8.45], [7.1, 8.12, 0.57], [10.0, 8.21, 8.88]], "B": [[7.4, 5.4, 1.39], [7.17, 5.56, 7.14], [3.74, 5.16, 0.76], [8.26, 3.1, 7.53], [2.0, 6.17, 5.66], [2.22, 6.95, 9.96], [10.09, 2.5, 0.55], [5.04, 3.77, 9.04], [9.08, 2.79, 3.73], [6.05, 0.32, 2.45], [2.19, 9.28, 0.79]], "N": [[10.03, 10.04, 8.71], [6.4, 8.93, 9.25], [8.96, 7.65, 0.24], [4.88, 7.24, 3.78], [3.19, 9.31, 3.17], [4.69, 4.12, 0.31], [4.45, 7.05, 7.32], [1.3, 3.12, 7.62], [1.5, 7.38, 8.78], [2.98, 5.14, 5.59], [1.92, 7.52, 6.0], [4.19, 4.01, 7.91], [7.16, 6.32, 8.34], [2.72, 5.58, 9.96], [3.86, 5.74, 2.08], [3.26, 2.75, 2.8], [0.82, 5.37, 2.15], [2.54, 7.92, 0.82], [6.64, 9.26, 1.96], [3.07, 9.79, 8.12], [6.52, 6.43, 0.99]], "Ni": [[2.89, 0.59, 9.78], [0.14, 7.13, 5.46], [5.74, 9.95, 6.51], [1.74, 2.07, 1.73], [9.76, 1.28, 2.49], [7.46, 2.11, 2.84], [9.98, 9.05, 4.16], [6.31, 8.26, 3.54], [6.63, 0.79, 4.54], [8.96, 1.05, 4.78], [0.53, 0.35, 0.31], [8.9, 4.78, 6.58], [3.49, 7.58, 2.44], [6.96, 2.77, 9.08], [6.42, 5.11, 9.71], [3.2, 3.54, 4.55], [5.07, 7.67, 5.54], [5.03, 2.0, 3.01], [9.38, 6.07, 1.59], [2.28, 8.69, 4.6], [8.2, 1.52, 0.72], [7.49, 1.42, 6.74], [4.74, 2.0, 8.01], [1.49, 9.88, 2.56], [0.82, 2.71, 4.31], [0.45, 6.11, 7.74], [9.88, 3.89, 8.57], [1.39, 0.49, 7.82], [5.74, 5.92, 2.67], [8.53, 7.09, 3.73], [3.89, 5.7, 4.02], [2.34, 2.25, 6.37], [6.23, 3.48, 1.38], [3.83, 0.17, 1.8], [3.39, 0.17, 6.36], [6.39, 3.75, 6.97], [4.6, 9.86, 4.23], [7.81, 4.53, 3.1], [1.01, 4.52, 0.43], [1.48, 2.44, 9.38], [2.83, 1.26, 3.99], [1.14, 4.41, 6.14], [7.01, 5.81, 5.22], [5.71, 1.13, 0.57], [8.11, 9.77, 2.96], [8.52, 3.93, 0.47], [4.79, 9.81, 8.78], [10.07, 3.72, 2.31], [9.21, 1.54, 8.77], [0.97, 6.99, 3.06], [5.72, 3.94, 4.4], [8.5, 7.2, 6.98], [7.83, 3.18, 5.15], [9.94, 2.39, 6.6], [2.32, 4.4, 2.54], [9.33, 9.84, 6.93]]}}, "density": {"method": "The volume that VASP's r²SCAN gave after the learned potential's quench.", "known_error": "Against 31 measured amorphous metals it was 3% high on average, and its root-mean-square error in a change was 9%.", "g_per_cm3": 6.48}, "resistivity": {"method": "Calculated by the Kubo–Greenwood formula, in r²SCAN without spin, by our plane-wave PAW DFT code, at 500 eV on a shifted 3×3×3 mesh. The formula's delta function is broadened to a half-width of 0.1 eV at 1/e of its height. The conductivity is averaged over the axes. The structure is VASP's relaxed one, with no thermal motion, so the temperature enters only by the Fermi function. Spin–orbit coupling, localisation beyond the cell, and a real sample's impurities, voids and surfaces are left out.", "known_error": "It narrowly missed our bar on 93 measured amorphous metals with under 40% of Mn, Fe and Co. It was about 10% low on average, and the root-mean-square error of the logarithm was 26% (32% among films), against 53% for one constant. By a split made afterwards, the 71 that are based on transition metals give 21% against 28%, with 83% of clearly different pairs in the right order, where our bar is 85%. All ten that measure over 300 µΩ cm came out at 0.4 to 0.7 of that. Only one of the 93 held nitrogen, and none was a boride or phosphide of an early transition metal.", "at_300_k_microohm_cm": 217.0, "at_other_broadenings_microohm_cm": {"0.05 eV": 230.0, "0.2 eV": 213.0, "0.4 eV": 201.0}, "notes_on_the_results": {"cautions": ["The ten checked alloys that were calculated at over 200 µΩ cm came out at 0.5 to 1.4 of their measured values, and mostly too low."]}}, "density_of_states": {"method": "Our sums over the same levels, in r²SCAN without spin, by our plane-wave PAW DFT code, each broadened by exp(−x²/s²) with s = 0.15 eV, and counting both spins.", "known_error": "It wasn't checked against measurements. A measured Sommerfeld coefficient is larger than the bare one, by the electrons' coupling to vibrations and spins.", "at_the_fermi_level_per_ev_and_atom": 0.57}, "run_times": ["r²SCAN ground state and Kubo–Greenwood sums in our DFT code (102 atoms): 165 s on 16 vCPUs (AMD EPYC)."]}